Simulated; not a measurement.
{"formula": "Tl2CdSnSe4", "space_group": "I-42m", "property": "relaxed structure and ground state", "method": {"name": "PBEsol", "program": "dft", "in_general": "The crystal is relaxed with density functional theory in a plane-wave PAW code, using PBEsol, a GGA functional, with spin. DFT starts from a learned potential's guess (PET-MAD or PET-OMat) where that lies near the starting structure, and from the starting structure too where the guess goes far. A few collinear magnetic orders are tried wherever a moment survives, and the relaxation keeps the starting symmetry unless such an order lowers it. All this is at 0 K, for perfectly ordered crystals, without zero-point energy, spin–orbit coupling, a Hubbard U or long-range dispersion forces.", "caveats": ["Spin–orbit coupling, which is left out, may narrow or close this gap. In our tests on 202 insulators with thallium, pooled over methods from PBE and r²SCAN to hybrids and G₀W₀, it took 0.15 eV off the gap in the median, and up to 1.0."]}, "structure": {"cell": {"a": 7.973, "c": 6.821}, "sites": [["Tl", "4c", 0, 0.5, 0], ["Cd", "2a", 0, 0, 0], ["Sn", "2b", 0, 0, 0.5], ["Se", "8i", 0.1765, 0.1765, 0.2634]], "relaxed_in": "PBEsol", "starting_structure": "a calculated one, made by putting other elements into a structure from the Materials Project or the Crystallography Open Database and relaxing it with the learned potential PET-OMat", "before_relaxation": {"space_group": "I-42m", "cell": {"a": 8.253, "c": 7.038}, "sites": [["Tl", "4c", 0, 0.5, 0], ["Cd", "2a", 0, 0, 0], ["Sn", "2b", 0, 0, 0.5], ["Se", "8i", 0.1704, 0.1704, 0.2661]]}}, "values": {"volume_Å3_per_atom": 27.1, "density_g_per_cm3": 7.32, "formation_energy_eV_per_atom": -0.419, "band_gap_eV": 0.39, "least_direct_gap_eV": 0.39, "magnetic_order": "none"}, "notes_on_the_results": {"notes": ["Relaxed Tl₂CdSnSe₄: space group I-42m, 8 atoms in the primitive cell, 27.10 Å³ per atom, 7.32 g/cm³", "Neighbours: Tl has 8 Se (4 at 3.35 and 4 at 3.44 Å) and 2 Tl at 3.41 Å. Cd has 4 Se at 2.68 Å [CdSe₄ tetrahedron, angles 96 to 117°]. Sn has 4 Se at 2.56 Å [SnSe₄ tetrahedron, angles 102 to 113°]. Se has 1 Sn at 2.56 Å, 1 Cd at 2.68 Å (Sn–Se–Cd 81°) and 4 Tl (2 at 3.35 and 2 at 3.44 Å). The shortest Cd–Sn distance is 3.41 Å, Tl–Cd 3.99 Å and Tl–Sn 3.99 Å.", "Formation energy: −0.419 eV per atom, from hcp Tl (space group P6_3/mmc), hcp Cd (space group P6_3/mmc), white Sn (space group I4_1/amd; PBEsol puts this form 26 meV per atom lower than grey Sn) and trigonal Se (space group P3_121).", "Magnetism: no moments survive from a start with parallel spins.", "Band gap (PBEsol): 0.39 eV, direct, at the zone-boundary point k = (1, 0, 0). Spin–orbit coupling, which is left out, may narrow or close this gap. In our tests on 202 insulators with thallium, pooled over methods from PBE and r²SCAN to hybrids and G₀W₀, it took 0.15 eV off the gap in the median, and up to 1.0. Here k is in the reciprocal axes of the conventional cell."]}, "run_times": {"this_calculation": ["The learned potential PET-MAD, first guess at the structure, which DFT may not use (8 atoms): 13 s on 4 vCPUs (AMD EPYC).", "PBEsol single point, 2 runs (8 atoms): 15 s (45 k-points, spin-polarised) and 20 s (6×6×6 k-mesh) on 4 vCPUs.", "PBEsol relaxation, 2 runs (8 atoms): 14 s (192 k-points, 2 steps) and 21 s (5×5×5 k-mesh, 7 steps) on 4 vCPUs (AMD EPYC).", "PBEsol single point with band energies, 2 runs (8 atoms, 5×5×5 k-mesh): 7 s (bands at 3 k-points) and 15 s (bands at 59 k-points) on 4 vCPUs (AMD EPYC).", "Together these used 7.0 vCPU-minutes."]}}